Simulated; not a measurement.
{"formula": "ZrFe4B2", "space_group": "P4_2/mnm", "property": "orbital make-up of the electronic states", "method": {"name": "r²SCAN, with Löwdin's projections of the states", "program": "our DFT code", "known_error": "In our tests on 61 crystals, our DFT code and VASP agreed within 0.05 eV on a centre and 1 point on a share nine times in ten, but another choice of orbitals often changes a share by 10 to 60% of itself, and typically moves a centre by 0.1 eV, or by 0.3 for an early metal's d and 0.7 for a metal's p."}, "notes": ["Our DFT code projects the states on free atoms' orbitals, made orthogonal by Löwdin's method, and our own script averages over energy, so counts and shares are approximate.", "A shell's centre is the mean energy of the middle 80% of its filled states, over all its element's atoms, and its marks are the means around their 10% and 90% points. Its count includes its share of the bonds, so a formally empty shell has one too.", "Energies are from the Fermi level, and states are counted down to −12 eV, or −17 for Zr 4d and B 2p. A shell may have gaps between its marks, so its centre is a mean and needn't be a level. Weight in a distant band can pull a mark far out, and the centre too.", "Densities of states are of both spins, and are converged to about 5%, except beside narrow peaks and in dips. Those at the Fermi level are averaged over about 0.1 eV, so beside a steep edge they take in its tail.", "The rest of the states lies in shells that aren't named, such as most elements' outer s, or in no orbital, as between the atoms. Most metals' empty p shells aren't projected on, so their neighbours' counts and shares take in part of that weight.", "The remaining notes are on the crystal's structure and ground state.", "r²SCAN puts the magnetic metals Cr, Fe and Co too low in energy beside many of their compounds, so one that has been made can seem unstable, most of all where that element is among its competing phases.", "r²SCAN can give a metal moments that are too large, or that the real one lacks, and can choose the wrong order."], "values": {"filled_shells": {"Zr 4d": {"electrons_per_atom": 3.1, "centre_eV": -2.71, "lower_mark_eV": -6.8, "upper_mark_eV": -0.6}, "Fe 3d": {"electrons_per_atom": 6.7, "centre_eV": -2.73, "lower_mark_eV": -4.9, "upper_mark_eV": -0.9}, "B 2p": {"electrons_per_atom": 2.8, "centre_eV": -3.73, "lower_mark_eV": -5.9, "upper_mark_eV": -1.2}}, "states_at_the_fermi_level_per_eV_per_atom": 0.52, "mean_states_per_eV_per_atom_in_ranges_from_the_fermi_level": {"−1.5 to 0 eV": 0.74, "−0.3 to 0 eV": 0.56, "0 to 0.3 eV": 0.49, "0 to 1.5 eV": 0.61}, "shares_at_the_fermi_level_percent": {"Fe 3d": 64, "Zr 4d": 16, "B 2p": 14, "the rest": 7}, "states_at_the_fermi_level_per_eV_per_atom_of_its_element": {"Zr 4d": 0.57, "Fe 3d": 0.58, "B 2p": 0.25}}, "structure": {"cell": {"a": 7.037, "c": 3.114}, "sites": [["Zr", "2a", 0, 0, 0], ["Fe", "8i", 0.1707, 0.5833, 0], ["B", "4f", 0.2867, 0.2867, 0]], "relaxed_in": "r²SCAN", "starting_structure": "a calculated one, made by putting other elements into a structure from the Materials Project or the Crystallography Open Database and relaxing it with the learned potential PET-OMat"}, "ground_state": {"method": "r²SCAN", "program": "our DFT code", "energy_above_hull_meV_per_atom": 152, "magnetic_order": "ferromagnetic"}, "notes_on_the_results": {"notes": ["Within 1.5 eV of the Fermi level the density of states, per eV and atom and averaged over about 0.1 eV, is highest (1.38) at the lower end of that range. Within 1.5 eV of the Fermi level it is lowest (0.48) at +0.20 eV."]}, "run_times": {"this_property": ["Our DFT code, r²SCAN single point with density of states (14 atoms, 275 k-points, 2,100-point k-mesh for the density of states, spin-polarised): 53 s on 16 vCPUs (AMD EPYC)."]}}